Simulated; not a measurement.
{"formula": "C18H20MnN4O6S2", "space_group": "P-1", "property": "relaxed structure and formation energy", "method": {"name": "r²SCAN+rVV10", "program": "dft", "known_error": "On molecular and organic crystals with hydrogen in our tests, none with a Hubbard U, it put 14 formation energies 0.1 eV per atom below their measured enthalpies, and made volumes 5% too small, on average. Its competing phases and elements may have used one too. Put on one zero, their energies agreed within 0.13 meV per atom in nine of ten, but about one magnetic run in fifty ended in another state."}, "notes": ["The hull is built from a list of measured and predicted phases of these elements, in the same method. Most of those were relaxed by a learned potential and then loosely by DFT, which in a few left the potential's cell as it was.", "In our tests the cohesive energies of 22 transition metals missed by 0.4 eV per atom on average, and a compound carries its elements' errors in proportion.", "The formation energy leaves out zero-point energy, which matters with so much hydrogen.", "An organic compound can lie far above the hull and still keep, since its bonds change only over high barriers.", "The groups are judged by their atoms' distances, and leave out bonds to metals.", "A label such as N1 counts that element's sites, in the structure's order.", "Our list of phases has no other structure of this formula, so none was compared.", "Without a U, the gap in r²SCAN+rVV10 of a compound with moments on an open d shell can be several times too narrow.", "r²SCAN+rVV10 can choose the wrong magnetic order, or give one to a crystal that really has none."], "caution": "Some of these results are doubtful; see the notes after them.", "structure": {"cell": {"a": 5.318, "b": 10.135, "c": 10.454, "alpha": 106.54, "beta": 101.18, "gamma": 103.14}, "sites": [["N", "2i", 0.0267, 0.2981, 0.7087], ["N", "2i", 0.3002, 0.0496, 0.1994], ["H", "2i", 0.0927, 0.8916, 0.5602], ["H", "2i", 0.1281, 0.6406, 0.7267], ["H", "2i", 0.1608, 0.1286, 0.737], ["H", "2i", 0.2068, 0.8163, 0.1988], ["H", "2i", 0.2574, 0.9807, 0.4626], ["H", "2i", 0.2497, 0.4194, 0.6172], ["H", "2i", 0.3184, 0.219, 0.6372], ["H", "2i", 0.3645, 0.6053, 0.0893], ["H", "2i", 0.4056, 0.1763, 0.9705], ["H", "2i", 0.4655, 0.0305, 0.8895], ["Mn", "1a", 0, 0, 0], ["C", "2i", 0.0441, 0.541, 0.7429], ["C", "2i", 0.0614, 0.9388, 0.4785], ["C", "2i", 0.1268, 0.4661, 0.1726], ["C", "2i", 0.1269, 0.1749, 0.6551], ["C", "2i", 0.1157, 0.4208, 0.6831], ["C", "2i", 0.1467, 0.7132, 0.2136], ["C", "2i", 0.1813, 0.3314, 0.0928], ["C", "2i", 0.2299, 0.5968, 0.1544], ["C", "2i", 0.3846, 0.1576, 0.2972], ["O", "2i", -0.0039, 0.2158, 0.0659], ["O", "2i", 0.3261, 0.0724, 0.9145], ["O", "2i", 0.3928, 0.3448, 0.056], ["S", "2i", 0.5006, 0.6938, 0.5713]], "relaxed_in": "r²SCAN+rVV10", "before_relaxation": {"source": "a measured one from the Crystallography Open Database", "space_group": "P-1", "cell": {"a": 5.547, "b": 10.405, "c": 10.583, "alpha": 108.74, "beta": 98.17, "gamma": 104.96}, "sites": [["N", "2i", 0.0254, 0.2978, 0.7122], ["N", "2i", 0.2843, 0.0537, 0.2012], ["H", "2i", 0.0661, 0.896, 0.5459], ["H", "2i", 0.1218, 0.6212, 0.7321], ["H", "2i", 0.1326, 0.1296, 0.7251], ["H", "2i", 0.2173, 0.7954, 0.1987], ["H", "2i", 0.2264, 0.9737, 0.4648], ["H", "2i", 0.2343, 0.4205, 0.6315], ["H", "2i", 0.2897, 0.2085, 0.6444], ["H", "2i", 0.3509, 0.6019, 0.1025], ["H", "2i", 0.404, 0.156, 0.955], ["H", "2i", 0.435, 0.03, 0.899], ["Mn", "1a", 0, 0, 0], ["C", "2i", 0.0528, 0.5378, 0.7477], ["C", "2i", 0.0547, 0.9381, 0.4767], ["C", "2i", 0.1182, 0.4663, 0.1697], ["C", "2i", 0.1189, 0.1738, 0.6577], ["C", "2i", 0.1212, 0.4181, 0.6884], ["C", "2i", 0.1489, 0.7103, 0.2116], ["C", "2i", 0.1747, 0.3312, 0.0913], ["C", "2i", 0.2271, 0.5947, 0.1528], ["C", "2i", 0.3833, 0.1574, 0.2995], ["O", "2i", 0.0002, 0.216, 0.0703], ["O", "2i", 0.3313, 0.0702, 0.916], ["O", "2i", 0.3762, 0.3451, 0.0521], ["S", "2i", 0.4772, 0.6979, 0.5636]]}}, "values": {"formation_energy_eV_per_atom": -0.33, "energy_above_hull_meV_per_atom": 191, "cohesive_energy_eV_per_atom": 4.87, "band_gap_eV": 0.88, "gap_is_direct": false, "least_direct_gap_eV": 0.94, "density_g_per_cm3": 1.67, "volume_Å3_per_atom": 9.91, "magnetic_order": "ferromagnetic", "kind_of_order_is_decided_in_this_method": false, "net_moment_μB_per_formula_unit": 5.0, "covalent_groups_of_non_metals_per_formula_unit": {"C16H16N2O4": 1, "CNS": 2, "H2O": 2}, "dimensions_of_bonding": 1, "is_polar": false, "nearest_neighbours_Å": {"H–O": 0.98, "H–C": 1.08, "N–C": 1.19, "C–O": 1.25, "C–C": 1.37, "C–S": 1.62, "Mn–O": 2.1}, "neighbours": {"N1": "3 C (2 at 1.35 and 1 at 1.48 Å)", "N2": "1 C at 1.19 Å and 1 Mn at 2.21 Å (C–N–Mn 129°)", "H1, H2, H3, H4, H5, H6, H7 and H8": "1 C at 1.08 to 1.10 Å", "H9": "1 O at 0.99 Å, facing 1 O at 1.71 Å (O–H···O 154°)", "H10": "1 O at 0.98 Å, facing 1 N at 1.89 Å (O–H···N 167°)", "Mn": "4 O (2 at 2.10 and 2 at 2.18 Å) and 2 N at 2.21 Å [MnO₄N₂ octahedron, angles 87 to 93°]", "C1 and C8": "1 H at 1.08 to 1.09 Å and 2 C at 1.37 to 1.40 Å (C–C–C 119°)", "C2": "2 H at 1.10 Å (108° apart) and 2 C at 1.52 and 1.53 Å (C–C–C 109°)", "C3": "3 C (1 at 1.39, 1 at 1.40 and 1 at 1.51 Å)", "C4": "2 H at 1.09 Å (109° apart), 1 N at 1.48 Å and 1 C at 1.52 Å (N–C–C 114°)", "C5 and C6": "1 H at 1.08 to 1.09 Å, 1 N at 1.35 Å and 1 C at 1.37 to 1.38 Å (N–C–C 120°)", "C7": "2 O at 1.25 and 1.27 Å (127° apart) and 1 C at 1.51 Å", "C9": "1 N at 1.19 Å and 1 S at 1.62 Å (N–C–S 179°)", "O1": "1 C at 1.27 Å and 1 Mn at 2.10 Å (C–O–Mn 130°)", "O2": "2 H at 0.98 and 0.99 Å (110° apart) and 1 Mn at 2.18 Å", "O3": "1 C at 1.25 Å", "S": "1 C at 1.62 Å"}, "lowest_mixture_of_other_formulas": [{"formula": "(NH4)2CO3·H2O", "space_group": "Pnma", "share_of_atoms": 0.444, "formation_energy_eV_per_atom": -0.855, "structure_is_from": "OQMD"}, {"formula": "C", "share_of_atoms": 0.327}, {"formula": "(NH4)2S", "space_group": "Fm-3m", "share_of_atoms": 0.144, "formation_energy_eV_per_atom": -0.377, "structure_is_from": "OQMD"}, {"formula": "H2O", "space_group": "R-3", "share_of_atoms": 0.039, "formation_energy_eV_per_atom": -1.067, "structure_is_from": "the Materials Project"}, {"formula": "MnS", "space_group": "F-43m", "share_of_atoms": 0.026, "formation_energy_eV_per_atom": -1.103, "structure_is_from": "the Materials Project"}, {"formula": "MnS2", "space_group": "P-3m1", "share_of_atoms": 0.02, "formation_energy_eV_per_atom": -0.8, "structure_is_by_analogy": true}], "energy_above_that_mixture_meV_per_atom": 191}, "measured": ["Measured at an unlisted temperature: a = 5.547 Å, b = 10.405 Å, c = 10.583 Å, α = 108.74°, β = 98.17° and γ = 104.96° (Wang et al., Dalton transactions, 2013; COD 7022506). The relaxed volume is 6.7% smaller. In the measured cell, the relaxed fractional coordinates put every atom but H within 0.17 Å of its measured place, and every H within 0.24 Å. A measured place of H is often rough, above all where it was found with X-rays, which hardly see H and put it too near the atom that it is bonded to."], "notes_on_the_results": {"notes": ["DFT reaches this structure both by itself and after a learned potential has taken the relaxation's first steps. No distortion of lower symmetry was looked for, except any that an order of spins or orbitals brings, so the crystal may be unstable against one.", "Another state ties with parallel spins, which are shown by convention.", "The lowest orders that were compared lie within 1 meV per magnetic atom of each other, so in this method the crystal would order only below about 10 K, if at all, unless other pairs of spins couple more strongly.", "Its volume ends 7% smaller than in the measured structure from which it began. The calculation leaves out thermal and zero-point expansion.", "The strongest bonds, judged by their lengths, form chains, and the shortest contact between those is N–H at 1.89 Å. Between atoms other than H it is N–O at 2.85 Å.", "The formation energy is relative to N₂ molecules, H₂ molecules, antiferromagnetic δ-Mn (lower in r²SCAN+rVV10 than its usual form), graphite, O₂ molecules and orthorhombic S₈.", "The MnS in the mixture lies 13 meV per atom below its usual form, which is in space group Fm-3m (COD 9008675).", "The magnetic order is undecided, since the lowest states are too close to rank with confidence.", "The gap depends on the order: in r²SCAN+rVV10 and on the same k-points, another state, with opposed spins and no net moment, has a gap that is 0.06 eV wider.", "The band gap runs from the top of the valence bands at the zone-boundary point k = (0, 0, 0.5) in the majority spin to the bottom of the conduction bands at the zone-boundary point k = (−0.5, 0.5, 0.5) in the other. The least direct gap within one spin lies at a point near k = (−0.36, 0.26, 0.58). Here k is in the reciprocal axes of the conventional cell."]}, "run_times": {"relaxation_and_ground_state": ["The learned potential PET-OMat, first guess at the structure, which DFT may not use (51 atoms): 19 s on 4 vCPUs (Intel Xeon).", "r²SCAN+rVV10 single point, 15 runs (spin-polarised): from 16 s (51 atoms, 16 k-points) to 42 s (51 atoms, 96 k-points) on 16 vCPUs (AMD EPYC), summing to 6.4 min.", "r²SCAN+rVV10 relaxation, 7 runs (spin-polarised): from 22 s (51 atoms, 24 k-points, 2 steps) to 2.2 min (51 atoms, 40 k-points, 15 steps) on 16 vCPUs (AMD EPYC), summing to 6.4 min.", "r²SCAN+rVV10 single point with band energies, 3 runs (51 atoms, 96 k-points, spin-polarised): from 32 s (bands at 15 k-points) to 2.0 min (bands at 185 k-points) on 16 vCPUs (AMD EPYC), summing to 3.4 min.", "Together these used 4.4 vCPU-hours."]}}